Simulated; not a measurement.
{"formula": "La2(SeO4)3", "space_group": "R-3c", "property": "band gap", "method": {"name": "HSE06, without phonons or spin–orbit coupling, but for the values that name the coupling", "program": "dft"}, "notes": ["Coordinates of k are in the reciprocal axes of the conventional cell."], "caution": "The crystal's structure or ground state is in some doubt; see the notes after the results.", "structure": {"cell": {"a": 10.018, "c": 25.854}, "sites": [["La", "12c", 0, 0, 0.1426], ["Se", "18e", 0.2806, 0, 0.25], ["O", "36f", 0.0338, 0.2161, 0.9065], ["O", "36f", 0.0323, 0.2033, 0.1992]], "relaxed_in": "r²SCAN", "starting_structure": "a guess, made by putting other elements into another crystal's structure, and relaxing or resizing it with learned potentials"}, "values": {"band_gap_eV": 6.5, "gap_type": "indirect, but nearly direct", "valence_top_at": "zone-boundary point k = (0, 0.5, 1)", "conduction_bottom_at": "Γ", "least_direct_gap_eV": 6.52, "least_direct_gap_at": "Γ", "band_gap_with_spin_orbit_eV": 6.51}, "ground_state": {"method": "r²SCAN", "program": "dft", "energy_above_hull_meV_per_atom": 31, "band_gap_eV": 5.25, "magnetic_order": "none"}, "notes_on_the_results": {"notes": ["The gap with spin–orbit coupling is HSE06's, plus the 0.01 eV that the coupling adds to the gap in r²SCAN on this structure.", "The remaining notes are on the crystal's structure and ground state.", "The crystal lies 31 meV per atom above another structure of this formula, one built by analogy with a form of Pr₂S₃O₁₂, in space group C2/c."], "on_the_method": {"known_error": "In our tests on 19 crystals other than halides to which it gave over 6 eV, HSE06 missed the measured gap, mostly an edge of absorption, by 0.65 eV on average, and was usually too narrow."}}, "run_times": {"this_property": ["HSE06 single point (34 atoms, 2×2×2 k-mesh): 18 s on 16 vCPUs (AMD EPYC).", "r²SCAN+SOC single point with band energies (34 atoms, 16 k-points, with a search for the band edges over many further k-points): 28 s on 16 vCPUs (AMD EPYC).", "Together these used 12 vCPU-minutes.", "Of these, the runs added for a study of the band edges with spin–orbit coupling (methods run: r²SCAN+SOC) used 7.5 vCPU-minutes.", "A calculation may also rest on runs that weren't added for it."]}}